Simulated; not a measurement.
{"formula": "Ca5Ir2Zn5", "space_group": "C2/m", "property": "electric field gradients and quadrupole couplings", "method": {"name": "r²SCAN", "program": "dft", "known_error": "These runs use's own PAW data, which differ from the ground state's."}, "notes": ["The gradients are for atoms at rest. Vzz is the tensor's principal value of largest size. A coupling is the size of eQVzz/h, for the isotope's tabulated quadrupole moment Q (Stone, IAEA, INDC(NDS)-0833, 2021). A site's number counts its element's sites in the structure's order.", "Spin–orbit coupling is left out, which can move the gradients at and beside Ir. In our tests it moved some heavy elements' by next to nothing, and Bi's in Bi₂Se₃ by over half."], "caution": "Some of these results are doubtful; see the notes after them.", "structure": {"cell": {"a": 15.506, "b": 4.165, "c": 11.461, "beta": 130.87}, "sites": [["Ca", "2a", 0, 0, 0], ["Ca", "4i", 0.2969, 0, 0.4195], ["Ca", "4i", 0.3818, 0, 0.181], ["Ir", "4i", 0.3913, 0, 0.7448], ["Zn", "2c", 0, 0, 0.5], ["Zn", "4i", 0.0634, 0, 0.326], ["Zn", "4i", 0.2862, 0, 0.8371]], "relaxed_in": "r²SCAN", "starting_structure": "a calculated one from the Alexandria database"}, "values": {"sites": {"Ca1": {"Vzz_1e21_V_per_m2": 3.89, "asymmetry": 0.37, "isotope": "43Ca", "quadrupole_coupling_size_MHz": 3.84, "highest_NQR_line_MHz": 0.81}, "Ca2": {"Vzz_1e21_V_per_m2": 2.2, "asymmetry": 0.88, "isotope": "43Ca", "quadrupole_coupling_size_MHz": 2.17, "highest_NQR_line_MHz": 0.427}, "Ca3": {"Vzz_1e21_V_per_m2": -2.3, "asymmetry": 0.17, "isotope": "43Ca", "quadrupole_coupling_size_MHz": 2.27, "highest_NQR_line_MHz": 0.484}, "Ir": {"Vzz_1e21_V_per_m2": 15.2, "asymmetry": 0.42, "Vzz_axis": "at 88° to its shortest bond (to Zn)", "isotope": "191Ir", "quadrupole_coupling_size_MHz": 300, "highest_NQR_line_MHz": 154}, "Zn1": {"Vzz_1e21_V_per_m2": -4.51, "asymmetry": 0.12, "isotope": "67Zn", "quadrupole_coupling_size_MHz": 13.3, "highest_NQR_line_MHz": 3.98}, "Zn2": {"Vzz_1e21_V_per_m2": 8.66, "asymmetry": 0.45, "isotope": "67Zn", "quadrupole_coupling_size_MHz": 25.5, "highest_NQR_line_MHz": 7.39}, "Zn3": {"Vzz_1e21_V_per_m2": -8.45, "asymmetry": 0.09, "isotope": "67Zn", "quadrupole_coupling_size_MHz": 24.9, "highest_NQR_line_MHz": 7.47}}}, "ground_state": {"method": "r²SCAN", "program": "dft", "energy_above_hull_meV_per_atom": 79, "magnetic_order": "none"}, "notes_on_the_results": {"notes": ["By Löwdin's projections in the DFT code, Ir's d orbitals hold 8.53 electrons, and dxy + dx²−y² − (dxz + dyz)/2 − dz² is −0.07, with z along the axis of Vzz. These counts move charge from anions to cations, so they compare only between sites with like neighbours, and to about 0.03 electron. A positive imbalance makes Vzz more positive, but uneven p orbitals, which aren't counted, often outweigh it.", "The gradient at Ir is less sure than the known error says.", "At Ca1, Ca2, Ca3, Zn1, Zn2 and Zn3, a coarser mesh of k-points may change the gradient by up to a quarter, or by 0.04 × 10²¹ V/m² where it is small.", "Where the asymmetry is near 1, Vzz's sign and axis say little."]}, "run_times": {"this_property": ["r²SCAN single point with electric field gradients (12 atoms, 756 k-points): 3.0 min on 4 vCPUs (Intel Xeon).", "r²SCAN single point with electric field gradients on a coarser k-mesh as a check (12 atoms, 375 k-points): 82 s on 4 vCPUs (Intel Xeon).", "r²SCAN single point (12 atoms, 375 k-points): 28 s on 16 vCPUs (AMD EPYC).", "Together these used 25 vCPU-minutes."]}}